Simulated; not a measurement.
{"formula": "CuMg2GaSe4", "space_group": "I-42m", "property": "point defect", "of": {"defect": "Al on Mg's site"}, "method": {"name": "DD-RSH-CAM supercell at one k-point, with the atoms held where r²SCAN left them after a search in PBEsol, and corrected for its size", "program": "VASP 6.6.1, with our DFT code for the band gap and the permittivities, and pydefect 0.10.1 for the correction", "known_error": "Seventeen donors' levels were 0.19 eV from measured ones on average, but the six deeper than 0.1 eV were 0.4 off and the worst 1.7."}, "notes": ["Charges from +1 to −1 were calculated, in a supercell of 48 atoms whose images lie 10.8 Å apart. There, at one mean-value k-point, away from Γ, VASP relaxed ten defect structures with PBEsol, and then, with r²SCAN, the best at each charge that the defect held. A relaxation stops, often at its first step in the second functional, once it is predicted to gain under 4 meV more in the first or 8 meV in the second, and that gain is counted. One that runs out of steps may have up to 50 meV left. The size correction (after Kumagai and Oba) uses a static permittivity of 8.4 to 8.6 by axis.", "Only the nearest neighbours are listed, so longer bonds may be left out.", "A shallow level's depth isn't the hybrid's own, since the model takes its mass and permittivity from the study in r²SCAN.", "The remaining notes are on the crystal's structure and ground state.", "r²SCAN puts Cu's and Ag's filled d levels too high, so such a compound's gap is typically 0.6 to 1.1 eV too narrow, and can close."], "values": {"host_band_gap_eV": 3.05, "stable_charges": [1, 0], "further_charges_may_be_stable": true, "transition_levels": [{"charges": "+1/0", "above_valence_band_eV": 3.01, "below_conduction_band_eV": 0.03, "kind": "shallow donor"}]}, "structure": {"cell": {"a": 5.779, "c": 11.509}, "sites": [["Cu", "2a", 0, 0, 0], ["Mg", "4d", 0, 0.5, 0.25], ["Ga", "2b", 0, 0, 0.5], ["Se", "8i", 0.2481, 0.2481, 0.3837]], "relaxed_in": "r²SCAN", "starting_structure": "a calculated one, made by putting other elements into a structure from the Materials Project or the Crystallography Open Database and relaxing it with the learned potential PET-OMat"}, "ground_state": {"method": "r²SCAN", "program": "our DFT code", "energy_above_hull_meV_per_atom": 30, "magnetic_order": "none"}, "notes_on_the_results": {"notes": ["VASP then ran DD-RSH-CAM on four of the defect's structures and on the perfect cell, with the atoms held. Those are the states that were stable in r²SCAN or might become so, and the hybrid hasn't tested any other charge. The valence-band top is the perfect cell's highest level, moved by r²SCAN's step from its k-point to the true top, and the gap of 3.0 eV is DD-RSH-CAM's by our DFT code. DD-RSH-CAM's share of exact exchange falls from 100% at short range to 16% at long range, which is the inverse of the crystal's electronic permittivity, and is half way between at 0.4 Å. In our tests DD-RSH-CAM gives Cu₂O its measured gap, but makes those of CuCl, CuBr and CuI 0.5 to 0.8 eV too wide.", "As the Fermi level rises through the gap, the defect's charge goes from +1 to 0. (+1/0) is shallow: no deeper state of its electron was found, and a hydrogen-like model with a calculated band mass of 0.18 free-electron masses binds it by roughly 0.034 eV. No negative state was found to be stable in the gap (but no starting structure put a second electron into the first one's distortion).", "Counting from the valence-band top, the study from r²SCAN's energies, in HSE06's gap of 2.2 eV, has (+1/0) at 2.12 eV. That puts (+1/0) 0.10 eV below HSE06's conduction-band bottom. That study's energy at a charge of 0 isn't plain r²SCAN's, whose self-interaction tends to spread a carrier. The trapped electron's energy is taken from its orbital, as calculated in the same structure without that carrier. Not all of that study's levels are settled.", "At a charge of +1, it has 4 Se at 2.43 Å, where Mg had 4 Se at 2.56 Å."]}, "run_times": {"this_property": ["Our DFT code, r²SCAN DFPT permittivity and Born charges with their ground state (8 atoms, 147 k-points, further k-points of its own for the field's response): 74 s on 4 vCPUs (AMD EPYC 9R45).", "Our DFT code, RPA@r²SCAN dielectric matrix at one q-point with its ground state (8 atoms, 4 k-points, 802 empty bands, 150 eV screening cutoff): 15 s on 16 vCPUs (AMD EPYC).", "Our DFT code, DD-RSH-CAM single point (8 atoms, 75 k-points): 42 s on 16 vCPUs (AMD EPYC).", "Our DFT code, DD-RSH-CAM's screened stand-in single point with band energies (8 atoms, 75 k-points, bands at 2 k-points): 60 s on 16 vCPUs (AMD EPYC).", "Our DFT code, r²SCAN single point (8 atoms, 75 k-points): 12 s on 4 vCPUs (Intel Xeon Platinum 8488C).", "Our DFT code, HSE06 single point with band energies (8 atoms, 75 k-points, bands at 2 k-points): 62 s on 16 vCPUs (AMD EPYC).", "Our DFT code, r²SCAN single point with band energies (8 atoms, 5×5×5 k-mesh, bands at 4 k-points): 7 s on 4 vCPUs (Intel Xeon 6975P-C).", "Our DFT code, r²SCAN DFPT Γ-point phonons, permittivity and Born charges with their ground state (8 atoms, 147 k-points, further k-points of its own for the field's response): 2.2 min on 4 vCPUs (Intel Xeon 6975P-C).", "pydefect, finite-size charge corrections, 16 runs: 1 to 3 s each on 4 vCPUs, summing to 30 s.", "Its runs, timed or not, include those on the perfect crystal, and the semilocal search for the defect's structures."]}}